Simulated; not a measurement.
{"formula": "Mg3Pd2As2", "space_group": "Pbcm", "property": "plasma frequency and Fermi velocity", "method": {"name": "r²SCAN", "program": "The DFT code and BoltzTraP2 26.3.1", "known_error": "In our tests on 28 metals, its plasma frequencies missed the measured ones by 13% in the median and were mostly too high, most of all in the magnets Fe and FeSn, at 1.7 and 2.6 times the measured."}, "notes": ["BoltzTraP2 interpolated the bands from 3563 irreducible k-points. The sums over the Fermi surface are at 300 K, without spin–orbit coupling. The plasma frequency is Drude's, unscreened. All electrons are taken to have one mean free path λ, which isn't calculated. Correlations that make electrons heavier are left out."], "values": {"plasma_frequency_eV": 1.97, "rms_fermi_velocity_1e5_m_per_s": 3.89, "resistivity_times_mean_free_path_1e-16_ohm_m2": 53.6, "lowest_plasma_frequency_eV": 1.56, "highest_plasma_frequency_eV": 2.27, "resistivity_times_mean_free_path_along_best_axis_1e-16_ohm_m2": 42.8, "resistivity_times_mean_free_path_along_worst_axis_1e-16_ohm_m2": 76.9}, "structure": {"cell": {"a": 5.32, "b": 7.112, "c": 12.987}, "sites": [["Mg", "4d", 0.1322, 0.2146, 0.25], ["Mg", "8e", 0.3731, 0.5806, 0.1074], ["Pd", "8e", 0.097, 0.5847, 0.592], ["As", "4c", 0.2522, 0.25, 0], ["As", "4d", 0.3687, 0.866, 0.25]], "relaxed_in": "r²SCAN", "starting_structure": "a calculated one from the Alexandria database"}, "ground_state": {"method": "r²SCAN", "program": "dft", "energy_above_hull_meV_per_atom": 69, "magnetic_order": "none"}, "notes_on_the_results": {"notes": ["The plasma frequency is 2.27 eV along a, 2.01 along b and 1.56 along c, with a root mean square of 1.97. On their own k-mesh, these sums have 0.17 states per eV and atom at the Fermi level.", "The resistivity times λ is 42.8 × 10⁻¹⁶ Ω m² along a, 50.9 along b and 76.9 along c, with a harmonic mean of 53.6."]}, "run_times": {"this_property": ["r²SCAN single point with band energies, 16 runs (28 atoms, 108 k-points): from 25 s (bands at 40 k-points) to 4.6 min (bands at 713 k-points) on 16 vCPUs (Intel Xeon), summing to 42 min.", "BoltzTraP2, band interpolation and Boltzmann transport, 5 runs (28 atoms): from 2 s (7 bands, 40 irreducible k-points) to 9 s (8 bands, 1,320 irreducible k-points) on 4 vCPUs (AMD EPYC), summing to 22 s.", "BoltzTraP2, band interpolation and Boltzmann transport (28 atoms, 8 bands, 3,563 irreducible k-points): 54 s on 32 vCPUs (Intel Xeon).", "Together these used 12 vCPU-hours."]}}